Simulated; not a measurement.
{"formula": "Ba4O3F2", "space_group": "C2/m", "property": "elastic stiffness", "method": {"name": "r²SCAN, from the stresses under strains of about 1% with the atoms relaxed, at 0 K", "program": "dft", "known_error": "In our tests of r²SCAN on semiconductors and insulators without moments, the bulk modulus was typically 6% from the measured one (167 crystals), and the shear modulus 4%, mostly too high (57)."}, "notes": ["The constants are the independent ones, in Voigt's notation, with x along a and y in the plane of a and b.", "The first three moduli are a polycrystal's, as Hill's means of Reuss's and Voigt's bounds, and they give the sound speeds and the Debye temperature. The hydrostatic bulk modulus is a single crystal's, in the limit of zero pressure. The minimum conductivity is Cahill's estimate of what vibrations alone would carry in the same solid fully disordered, at high temperature, and isn't the crystal's.", "An elastically stable crystal can still have unstable vibrations.", "The remaining notes are on the crystal's structure and ground state.", "The gap in r²SCAN is typically 20 to 30% too narrow, by our tests."], "values": {"bulk_modulus_GPa": 52.5, "shear_modulus_GPa": 19.2, "young_modulus_GPa": 51.4, "poisson_ratio": 0.34, "elastically_stable": true, "elastic_constants_GPa": {"C11": 81.8, "C12": 33.4, "C13": 42.4, "C22": 94.1, "C23": 33.6, "C33": 82.7, "C44": 13.7, "C55": 15.6, "C66": 21.9, "C15": -4.4, "C25": -4.1, "C35": -3.9, "C46": -3.9}, "density_g_per_cm3": 5.0, "hydrostatic_bulk_modulus_GPa": 51.9, "bulk_modulus_bounds_GPa": [51.9, 53.0], "shear_modulus_bounds_GPa": [18.2, 20.2], "universal_anisotropy_index": 0.55, "bulk_over_shear_modulus": 2.73, "young_moduli_along_x_y_z_GPa": [56.6, 75.9, 57.3], "linear_compressibilities_along_x_y_z_per_TPa": [6.65, 6.2, 6.4], "longitudinal_sound_speed_km_per_s": 3.95, "transverse_sound_speed_km_per_s": 1.96, "mean_sound_speed_km_per_s": 2.2, "debye_temperature_K": 229, "minimum_lattice_thermal_conductivity_W_per_m_K": 0.53}, "structure": {"cell": {"a": 13.149, "b": 3.882, "c": 9.948, "beta": 123.81}, "sites": [["Ba", "4i", 0.2326, 0, 0.2945], ["Ba", "4i", 0.4108, 0, 0.1117], ["O", "2a", 0, 0, 0], ["O", "4i", 0.2096, 0, 0.8254], ["F", "4i", 0.3627, 0, 0.6178]], "relaxed_in": "r²SCAN", "starting_structure": "a calculated one from the Alexandria database"}, "ground_state": {"method": "r²SCAN", "program": "dft", "energy_above_hull_meV_per_atom": 60, "magnetic_order": "none"}, "run_times": {"this_property": ["r²SCAN relaxation in a fixed cell for the elastic constants, 9 runs (9 atoms, 108 k-points): from 7 s (5 steps) to 14 s (4 steps) on 16 vCPUs (AMD EPYC), summing to 87 s."]}}